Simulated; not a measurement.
{"formula": "Be2B", "space_group": "Fm-3m", "property": "relaxed structure and ground state", "method": {"name": "PBE", "program": "dft", "in_general": "The crystal is relaxed with density functional theory in a plane-wave PAW code, using PBE, a GGA functional, with spin. DFT starts from a learned potential's guess (PET-MAD or PET-OMat) where that lies near the starting structure, and from the starting structure too where the guess goes far. A few collinear magnetic orders are tried wherever a moment survives, and the relaxation keeps the starting symmetry unless such an order lowers it. All this is at 0 K, for perfectly ordered crystals, without zero-point energy, spin–orbit coupling, a Hubbard U or long-range dispersion forces."}, "values": {"volume_Å3_per_atom": 7.95, "density_g_per_cm3": 2.01, "formation_energy_eV_per_atom": 0.042, "band_gap_eV": 0.0, "magnetic_order": "none"}, "structure": {"cell": {"a": 4.569}, "sites": [["Be", "8c", 0.25, 0.25, 0.25], ["B", "4a", 0, 0, 0]], "relaxed_in": "PBE", "starting_structure": "a measured one from the Crystallography Open Database", "before_relaxation": {"space_group": "Fm-3m", "cell": {"a": 4.67}, "sites": [["Be", "8c", 0.25, 0.25, 0.25], ["B", "4a", 0, 0, 0]]}}, "measured": ["Measured at an unlisted temperature: a = 4.670 Å (Wyckoff, Crystal Structures, volume 1, 1963; COD 9009052). The relaxed volume is 6.3% smaller."], "notes_on_the_results": {"notes": ["Relaxed Be₂B: space group Fm-3m, 3 atoms in the primitive cell, 7.95 Å³ per atom, 2.01 g/cm³", "Neighbours: Be has 4 B at 1.98 Å and 6 Be at 2.28 Å [BeB₄ tetrahedron]. B has 8 Be at 1.98 Å [BBe₈ cube].", "Formation energy: 0.042 eV per atom, from hcp Be (space group P6_3/mmc) and α-rhombohedral B (space group R-3m).", "Magnetism: no moments survive from a start with parallel spins.", "Band gap (PBE): none, so it is a metal. The density of states at the Fermi level, averaged over about 0.1 eV, is 0.25 per eV per atom."]}, "run_times": {"this_calculation": ["PBE single point, 3 runs (3 atoms): from 1 s (7×7×7 k-mesh, spin-polarised) to 1 s (11×11×11 k-mesh, light settings) on 4 vCPUs, summing to 3 s.", "PBE relaxation, 2 runs (3 atoms, 4 steps): 3 s (12×12×12 k-mesh) and 6 s (21×21×21 k-mesh) on 4 vCPUs (Intel Xeon).", "PBE single point with band energies (3 atoms, 12×12×12 k-mesh, bands at 256 k-points): 1 s on 4 vCPUs (AMD EPYC).", "Together these used 52 vCPU-seconds."]}}